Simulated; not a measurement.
{"formula": "BaMg4Ag4", "space_group": "I4/m", "property": "relaxed structure and formation energy", "method": {"name": "r²SCAN", "program": "dft", "known_error": "On alloys and other crystals with few anions or none in our tests, it missed measured formation enthalpies by 0.05 eV per atom and volumes by 1.5% on average. Its competing phases and elements may have used any of our builds. Put on one zero, their energies agreed within 0.13 meV per atom in nine of ten, but about one magnetic run in fifty ended in another state."}, "notes": ["A learned potential took the relaxation's first steps, and DFT finished it. No distortion of lower symmetry was looked for, except any that an order of spins or orbitals brings, so the crystal may be unstable against one.", "The hull is built from a list of measured and predicted phases of these elements, in the same method. Most of those were relaxed by a learned potential and then loosely by DFT, which in a few left the potential's cell as it was.", "In our tests the cohesive energies of 22 transition metals missed by 0.4 eV per atom on average, and a compound carries its elements' errors in proportion.", "The states at the Fermi level are averaged over about 0.1 eV.", "The formation energy is relative to bcc Ba, hcp Mg and fcc Ag.", "Our list of phases has no other structure of this formula, so none was compared."], "values": {"formation_energy_eV_per_atom": -0.137, "energy_above_hull_meV_per_atom": 80, "cohesive_energy_eV_per_atom": 2.4, "band_gap_eV": 0.0, "states_at_fermi_level_per_eV_per_atom": 0.43, "unenhanced_sommerfeld_coefficient_mJ_per_K2_per_mol_of_atoms": 1.03, "density_g_per_cm3": 4.91, "volume_Å3_per_atom": 25.03, "magnetic_order": "none", "dimensions_of_bonding": 3, "is_polar": false, "nearest_neighbours_Å": {"Mg–Ag": 2.7, "Ba–Ag": 3.58}, "neighbours": {"Ba": "12 Ag (4 at 3.58 and 8 at 4.16 Å) and 4 Mg at 3.99 Å", "Mg": "5 Ag at 2.70 to 3.14 Å, 5 Mg (1 at 2.91 and 4 at 3.21 Å) and 1 Ba at 3.99 Å", "Ag": "5 Mg at 2.70 to 3.14 Å, 2 Ag at 2.93 Å and 3 Ba (1 at 3.58 and 2 at 4.16 Å)"}, "lowest_mixture_of_other_formulas": [{"formula": "MgAg", "space_group": "Pm-3m", "share_of_atoms": 0.444, "formation_energy_eV_per_atom": -0.211, "structure_is_from": "the Materials Project"}, {"formula": "BaMg4Ag2", "space_group": "P4_2/mnm", "share_of_atoms": 0.389, "formation_energy_eV_per_atom": -0.191, "structure_is_from": "Alexandria"}, {"formula": "BaAg2", "space_group": "P6/mmm", "share_of_atoms": 0.167, "formation_energy_eV_per_atom": -0.291, "structure_is_from": "the Materials Project"}], "energy_above_that_mixture_meV_per_atom": 80}, "structure": {"cell": {"a": 9.552, "c": 4.937}, "sites": [["Ba", "2a", 0, 0, 0], ["Mg", "8h", 0.1162, 0.4015, 0], ["Ag", "8h", 0.2012, 0.6837, 0]], "relaxed_in": "r²SCAN", "before_relaxation": {"source": "a calculated one from the Alexandria database", "space_group": "I4/m", "cell": {"a": 9.563, "c": 5.024}, "sites": [["Ba", "2a", 0, 0, 0], ["Mg", "8h", 0.1144, 0.3977, 0], ["Ag", "8h", 0.2008, 0.6805, 0]]}}, "notes_on_the_results": {"notes": ["The BaAg₂ in the mixture lies 7 meV per atom below a measured form, which is in space group Imma (COD 2009180).", "No lower state came from starting with parallel spins."]}, "run_times": {"relaxation_and_ground_state": ["The learned potential PET-MAD, first guess at the structure, which DFT may not use (9 atoms): 12 s on 4 vCPUs (Intel Xeon).", "r²SCAN single point, 5 runs (9 atoms): from 7 s (45 k-points, spin-polarised) to 25 s (384 k-points) on 4 vCPUs, summing to 91 s.", "r²SCAN relaxation (9 atoms, 160 k-points, 4 steps): 7 s on 16 vCPUs (Intel Xeon).", "r²SCAN single point with band energies (9 atoms, 192 k-points, bands at 166 k-points): 12 s on 16 vCPUs (AMD EPYC).", "Together these used 12 vCPU-minutes."]}}